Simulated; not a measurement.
{"formula": "MoPd6Pt2", "space_group": "C2/m", "property": "optical response and colour of a metal", "method": {"name": "r²SCAN", "program": "dft", "known_error": "In our tests on 21 metals, its reflectance near 633 nm missed the measured one by 4 percentage points in the median, but by 19 to 28 in copper, TiN and AuAl₂, and in an earlier test by 38 in VN."}, "notes": ["The spectrum is that of independent particles, without local fields or spin–orbit coupling. The free electrons' damping isn't calculated, but taken as 0.1 eV. The transitions between bands are smeared by 0.1 eV, and their lifetimes, which would smooth peaks and dips, are left out.", "A reflectance is a flat surface's at normal incidence, and the colour is that of its mirror reflection in daylight. They and ε are means over polarisations. The film is free-standing and has that mean ε, and the sunlight is AM1.5G. The sphere is far smaller than the wavelength, and a value for a range is a mean over photon energy.", "The lowest plasmon is taken as the first energy at which ε₁ rises through zero with an ε₂ under 2, or under 5 if that zero is sharp."], "values": {"unscreened_plasma_energy_of_free_electrons_eV": 3.68, "least_unscreened_plasma_energy_over_polarisations_eV": 3.24, "polarisation_of_plasmon_and_onset": "in the direction in which the crystal conducts best", "lowest_plasmon_eV": null, "interband_onset_eV": null, "reflectance_percent": {"450 nm": 72, "550 nm": 73, "633 nm": 73, "650 nm": 73}, "permittivity_at_633_nm": {"ε1": -20, "ε2": 38}, "interband_ε2": {"0.5 eV": 133, "0.75 eV": 97, "1 eV": 80, "1.25 eV": 68, "1.5 eV": 60, "2 eV": 37, "3 eV": 15, "5 eV": 5.1}, "plasmonic_quality_−ε1/ε2_at_633_nm": 0.52, "colour_CIELAB": {"L*": 89, "a*": 0, "b*": 1, "C*": 1}, "sunlight_absorbed_by_an_opaque_piece_percent": 26, "daylight_through_a_10_nm_film_percent": 11, "width_of_hyperbolic_range_eV": 0.0, "absorption_of_a_small_sphere_in_water_um2_per_um3": {"400 to 700 nm": 8.9, "700 to 1350 nm": 2.2}, "mean_interband_ε2_from_800_to_2500_nm": 83}, "structure": {"cell": {"a": 11.74, "b": 3.889, "c": 6.204, "beta": 108.23}, "sites": [["Mo", "2a", 0, 0, 0], ["Pd", "4i", 0.1111, 0, 0.6724], ["Pd", "4i", 0.2205, 0, 0.3297], ["Pd", "4i", 0.3369, 0, 0.9968], ["Pt", "4i", 0.4473, 0, 0.676]], "relaxed_in": "r²SCAN", "starting_structure": "a guess, made by putting other elements into another crystal's structure, and relaxing or resizing it with learned potentials"}, "ground_state": {"method": "r²SCAN", "program": "dft", "energy_above_hull_meV_per_atom": 0, "magnetic_order": "none"}, "notes_on_the_results": {"notes": ["The free electrons' plasma energy is 3.68 eV (4.0 at 12° from a, 3.7 along b and 3.2 at 30° from c). The plasmon is given for light polarised in the direction in which the crystal conducts best. That polarisation's ε₁ first rises through zero at 8.28 eV, but with an ε₂ of 2.1 that is too damped to count as a plasmon. With such a loss a zero counts only if its width is under a fifth of its energy, and this one's width is 3.71 eV. That polarisation has no plasmon up to 24 eV.", "For light polarised in the direction in which the crystal conducts best, the ε₂ of the transitions between bands is already over 1 at 0.3 eV, the lowest energy that is looked at, so no onset is given.", "The absorption of a small sphere of it in water has no strong, clear peak between 0.5 and 5 eV, but rises to 105 μm² per μm³ by 5 eV. The sphere's plasmon needs ε₁ near −3.5 and a small ε₂.", "From 0.63 eV to 0.91 eV, ε₁ is negative for one polarisation and positive for another. But to count as hyperbolic it has to be larger in size than ε₂ in both, and no such range is 0.05 eV wide. Within that stretch it comes nearest at 0.72 eV, where ε is −20 + 103i nearly perpendicular to the bc plane and 7.0 + 99i along b."]}, "run_times": {"this_property": ["r²SCAN single point with independent-particle optics (9 atoms, 525 k-points, 167 bands, k·p interpolation between the k-points): 78 s on 16 vCPUs (AMD EPYC)."]}}